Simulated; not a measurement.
{"property": "formation energy and charge levels of a defect in a 2D semiconductor or insulator", "host": "monolayer MoTe₂ (2H)", "formula": "MoTe2", "defect": "Li on a site of Mo", "symbol": "Li_Mo", "series": ["Atoms on a site of Mo, in monolayer MoTe₂, with what is put in changing", "Monolayers with Li on the site of a cation, with the host changing"], "method": "Plane-wave PAW DFT in our DFT code, on a free-standing monolayer that repeats only in its plane, with no symmetry and no vibrations. r²SCAN+rVV10 made 92 rough relaxations in a cell of 36 sites at one k-point, from different sites, remade bonds, random moves and net spins, and from the lowest neutral shapes among 120 relaxations in a learned potential. The search had no starts from the learned potential PET-MAD. In 3,051 other cases its starts gave a neutral form over 0.1 eV (4% of a typical gap) below the other first starts' in 1.0%, and such a form of another defect in 2.4%. That test covered only neutral states. r²SCAN+rVV10 relaxed the lowest few at each charge in the main cell of 108 sites at Γ, and HSE06, which has no dispersion here, relaxed the lowest few of those, and each charge's shape at the next. r²SCAN+rVV10 also tried HSE06's lowest. rev-vdW-DF2 relaxed only r²SCAN+rVV10's lowest, or failing that HSE06's. Each of these three functionals has its own lattice, which is held. Forces were brought under 0.025 eV/Å. The charges from −2 to +2 were tried. The screened hybrid is a single point on HSE06's structure. It is r²SCAN with a share of exact exchange that follows the sheet's calculated screening, from 5% at short range to 100% at long range. Spin–orbit coupling is only in the values that name it, which are single points with any moment along the normal. Each listed charge's lowest state in the main cell was tested by our DFT code's search for lower electronic states. A charged cell is corrected to a lone defect by our own form of the dielectric-slab correction (after Komsa and others, Phys. Rev. X 4, 031044), with r²SCAN+rVV10's static polarisabilities and the far atoms' potentials.", "lab_check_and_known_error": "This kind missed its lab check for levels, sites and ionisation energies, and passed it for the type of doping. The levels were measured by tunnelling in Mo and W dichalcogenides on substrates, while these sheets are free, and are themselves uncertain by 0.1 to 0.35 eV. With spin–orbit shifts added, HSE06's one-electron levels missed 21 measured depths by 0.30 eV on average (14% of the gap, against a mark of 10%), mostly by being shallower, and ordered 87% of clearly different pairs rightly. Its charge transition levels missed 12 by 0.29 eV (15%), the screened hybrid's by 0.27 (14%), and both ordered only 55% rightly. HSE06 had the measured type of doping in 24 of 26 cases, and the site, shape or spin in 10 of 14, some of them measured on thicker crystals, and two hosts' ionisation energies missed by 3% on average. Before doubtful measurements were set aside those were 25 of 29, 10 of 15 and, for three hosts, 6%. No formation energy was checked against a measurement. In r²SCAN+rVV10, and mostly in Mo and W dichalcogenides, a cell about twice as large moved formation energies and levels by 0.02 eV on average (under 1% of the mean energy or gap), though a shallow carrier's can move by 0.2. In that functional VASP repeated 49 formation energies to 0.02 eV on average (0.7% of their mean size), and 99 levels to under 0.01 eV (0.3% of the gap). In 59 cases from across this kind, a search with three times the starts found an HSE06 state that was over 0.1 eV lower (4% of a typical gap) at 10 of 195 charges, by up to 0.85 eV, though at none in a Mo or W dichalcogenide.", "definitions": "A defect counts as named while its guests stay near their sites and no other atom leaves its own by most of a bond. Other defects of the same atoms, such as swaps, weren't searched in full. Charge transition levels are thermodynamic, between the lowest shapes and spins found at each charge, and include the weakly screened energy of charging a sheet in vacuum. Of the band gaps, only the screened hybrid's and G₀W₀'s have that energy too, so a level just beyond another method's edge (a negative depth) can be inside a free sheet's gap. The screened hybrid's depths can be a few tenths of an eV too large, as its gap is mostly wider than G₀W₀'s and lacks spin–orbit coupling. A substrate or a dielectric would narrow the gap, and make donors and acceptors shallower. A carrier spreads over the cell if its mean weight on the outer half of the atoms is over 60% of that on all. A charge that is only such a carrier isn't counted, and a method that doesn't hold a charge has no value for its levels. A defect that is positive at mid-gap acts as a donor, and one that is negative as an acceptor, while a neutral one may still be a deep trap. There two charges are given where a level lies within 0.1 eV, and a neutral defect's spread carrier counts as given up. The screening length is 2π times the in-plane polarisability. One-electron levels are Kohn–Sham eigenvalues above that method's valence band, aligned by the far atoms with no charge correction. They're among the ten bands on either side of the last filled one, less those that spread over the cell. Without spin or spin–orbit coupling each holds two electrons. HSE06's solid reservoirs have r²SCAN+rVV10's cells, which are scaled to its own minimum unless they hold layers, chains or molecules. In a limit that is rich in one of the host's elements, the monolayer sets the other's, and no further compound is considered. A method in which the monolayer is unstable against its elements has no such limits. Heights count from the bent sheet, and nearest atoms are in Å from the defect's middle, with z along the normal. Moments are Hirshfeld's. A small v is a vacancy.", "notes": ["Li_Mo(+1) is counted, in r²SCAN+rVV10 and the runs that start from it, with a net spin of 2 μB and another shape. There: One Li lies 0.46 Å sideways from a site of Mo, with 6 Te at 2.65 (×2) and 2.83 (×4) Å and 1 Mo at 3.20 Å.", "Li_Mo(+1) has another spin within 0.05 eV in HSE06, so its spin is undecided.", "Li_Mo(0) has another spin within 0.05 eV in HSE06, so its spin is undecided.", "Li_Mo(-1) has another spin within 0.05 eV in HSE06, so its spin is undecided.", "Li_Mo(-2) has another spin within 0.05 eV in HSE06, so its spin is undecided.", "Li_Mo(-2) has opposed moments in HSE06, which favours them, so it may be a broken-symmetry stand-in for the true spin state. Its largest moment is 0.8 μB there, and 0.7 in r²SCAN+rVV10.", "In r²SCAN+rVV10 the level to the charge +2 lies well inside the valence band, and isn't listed.", "In HSE06 and the screened hybrid the charge +1 is stable over less than 0.15 eV, which is within the method's error.", "In HSE06 and the screened hybrid the charge -2 is stable over less than 0.15 eV, which is within the method's error."], "host_values": {"lattice_constants_Å": {"HSE06": [3.512], "r²SCAN+rVV10": [3.54], "rev-vdW-DF2": [3.538]}, "bonds_in_HSE06_Å": {"Mo–Te": [2.7]}, "band_gap_eV": {"HSE06": 1.57, "screened hybrid": 1.9, "r²SCAN+rVV10": 1.17, "rev-vdW-DF2": 1.11, "r²SCAN+rVV10 with spin–orbit coupling": 1.04, "G₀W₀ from r²SCAN, on HSE06's structure": 1.67}, "valence_band_from_the_vacuum_eV": {"HSE06": -5.22, "screened hybrid": -5.4, "r²SCAN+rVV10": -5.08, "rev-vdW-DF2": -5.08, "r²SCAN+rVV10 with spin–orbit coupling": -4.95}, "static_screening_length_in_r²SCAN+rVV10_Å": 67.6, "carriers_trapped_by_the_perfect_sheet": {"about": "In the same cells and methods, the sheet with no defect was searched for a pair of holes or of electrons that traps itself, from joined atoms and broken bonds, and in HSE06 for a single carrier, from a few distortions. A positive depth means that they are lower trapped than in the band, and a negative one that the state is metastable. No barrier to trapping was calculated, and none of this was checked against a measurement.", "states": [{"carriers": "an electron", "structure_in_HSE06": "No bond is made or broken. The largest moment is 0.78 μB, on Mo.", "transition": "(0/-1)", "below_the_conduction_band_eV": {"HSE06": -0.06, "screened hybrid": 0.02}}, {"carriers": "two electrons", "structure_in_HSE06": "No bond is made or broken. The largest moment is 0.80 μB, on Mo.", "transition": "(0/-2)", "below_the_conduction_band_eV": {"HSE06": -0.33, "screened hybrid": -0.24}}]}, "formation_energy_eV_per_formula_unit": {"HSE06": -1.0, "r²SCAN+rVV10": -0.66, "rev-vdW-DF2": -0.53}}, "formation_energy_when_neutral_eV": {"from bcc Li and bcc Mo": {"HSE06": 2.6, "r²SCAN+rVV10": 2.29, "rev-vdW-DF2": 2.39}, "on the two limits": "They are lower bounds, since a guest's own compounds with the host's elements may form first, which can raise them by several eV.", "Mo-rich, with Li from bcc Li": {"HSE06": 2.6, "r²SCAN+rVV10": 2.29, "rev-vdW-DF2": 2.39}, "Te-rich, with Li from bcc Li": {"HSE06": 1.6, "r²SCAN+rVV10": 1.63, "rev-vdW-DF2": 1.86}}, "charge_with_the_Fermi_level_at_mid_gap": {"HSE06": "0 or -1", "screened hybrid": "0", "r²SCAN+rVV10": "0", "rev-vdW-DF2": "0 or -1"}, "charges_stable_within_the_gap": {"HSE06": [1, 0, -1, -2], "screened hybrid": [1, 0, -1, -2]}, "charge_transition_levels": [{"transition": "(+1/0)", "caution": "Some of these results are doubtful; see the notes after them.", "from_the_vacuum_eV": {"HSE06": -5.19, "screened hybrid": -5.28, "r²SCAN+rVV10": -5.24, "rev-vdW-DF2": -5.08, "r²SCAN+rVV10 with spin–orbit coupling": -5.2}, "above_the_valence_band_eV": {"HSE06": 0.03, "screened hybrid": 0.12, "r²SCAN+rVV10": -0.16, "rev-vdW-DF2": 0.0, "r²SCAN+rVV10 with spin–orbit coupling": -0.26}, "below_the_conduction_band_eV": {"HSE06": 1.54, "screened hybrid": 1.78, "r²SCAN+rVV10": 1.34, "rev-vdW-DF2": 1.1, "r²SCAN+rVV10 with spin–orbit coupling": 1.3}, "notes_on_the_results": {"caution": ["At the charge +1, r²SCAN+rVV10 has another shape or spin than HSE06, and rev-vdW-DF2 starts from that."]}}, {"transition": "(0/-1)", "from_the_vacuum_eV": {"HSE06": -4.35, "screened hybrid": -4.34, "r²SCAN+rVV10": -4.39, "rev-vdW-DF2": -4.43, "r²SCAN+rVV10 with spin–orbit coupling": -4.37}, "above_the_valence_band_eV": {"HSE06": 0.86, "screened hybrid": 1.06, "r²SCAN+rVV10": 0.69, "rev-vdW-DF2": 0.65, "r²SCAN+rVV10 with spin–orbit coupling": 0.58}, "below_the_conduction_band_eV": {"HSE06": 0.71, "screened hybrid": 0.84, "r²SCAN+rVV10": 0.48, "rev-vdW-DF2": 0.46, "r²SCAN+rVV10 with spin–orbit coupling": 0.46}}, {"transition": "(-1/-2)", "from_the_vacuum_eV": {"HSE06": -3.75, "screened hybrid": -3.67, "r²SCAN+rVV10": -3.68, "rev-vdW-DF2": -3.69, "r²SCAN+rVV10 with spin–orbit coupling": -3.66}, "above_the_valence_band_eV": {"HSE06": 1.47, "screened hybrid": 1.73, "r²SCAN+rVV10": 1.39, "rev-vdW-DF2": 1.39, "r²SCAN+rVV10 with spin–orbit coupling": 1.28}, "below_the_conduction_band_eV": {"HSE06": 0.1, "screened hybrid": 0.17, "r²SCAN+rVV10": -0.22, "rev-vdW-DF2": -0.28, "r²SCAN+rVV10 with spin–orbit coupling": -0.24}, "notes_on_the_results": {"caution": ["In HSE06 and the screened hybrid the perfect sheet's own level for trapped electrons is deeper than this one or within 0.2 eV of it, so in this step the defect holds them little better, if at all."]}}], "agreement_of_the_methods": "HSE06, r²SCAN+rVV10 and rev-vdW-DF2 agree on the sign of the formation energy from the elements, and span 0.31 eV, or 12% of the largest. HSE06, screened hybrid, r²SCAN+rVV10 and rev-vdW-DF2 agree on its charge at mid-gap, though a level lies close to there. From the vacuum, the 4 functionals' (+1/0) levels span 0.20 eV, or 13% of HSE06's gap. From the vacuum, the 4 functionals' (0/-1) levels span 0.09 eV, or 6% of HSE06's gap. From the vacuum, the 4 functionals' (-1/-2) levels span 0.08 eV, or 5% of HSE06's gap.", "states": [{"charge": 1, "method": "HSE06", "net_spin_μB": 4, "structure": "One Li lies 0.54 Å sideways from a site of Mo, with 6 Te at 2.65 (×4) and 2.87 (×2) Å and 2 Mo at 3.20 Å. Of the host's atoms, these have drawn together: Te–Te from 3.57 to 2.80 Å.", "largest_moments_μB": ["Mo 0.74", "Mo 0.73", "Mo 0.46", "Mo 0.46", "Mo 0.28", "Mo 0.28", "Te 0.23"], "Bader_charges_e": ["Li +0.84"], "one_electron_levels_in_the_gap_eV": {"HSE06": ["1.00 (×2): up, empty, 55% on Te, 43% on Mo", "1.34: up, empty, 59% on Mo, 40% on Te", "1.49: up, empty, 63% on Mo, 37% on Te", "1.52: up, empty, 68% on Mo, 32% on Te", "0.49: down, empty, 80% on Te, 16% on Mo", "0.86: down, empty, 70% on Mo, 28% on Te", "1.04 (×3): down, empty, 49% on Te, 49% on Mo"], "r²SCAN+rVV10 with spin–orbit coupling": ["0.24 (×2): empty", "0.27: empty", "0.32: empty", "0.41: empty", "0.51: empty", "0.85: empty"]}, "charge_correction_eV": 0.66, "nearest_atoms": ["Li 0.00 0.00 0.00", "Te 2.17 -1.25 1.40", "Te 2.17 -1.25 -1.40", "Te 0.49 1.92 -1.77", "Te -1.41 -1.38 1.77", "Te -1.41 -1.38 -1.77", "Te 0.49 1.91 1.76", "Mo -3.18 -0.31 0.00", "Mo -1.32 2.91 0.00", "Mo -1.41 -3.45 0.00", "Mo 2.28 2.95 0.00", "Mo 2.35 -3.57 0.00", "Mo 4.27 -0.25 0.00", "Te -3.04 1.75 1.77", "Te -3.04 1.75 -1.77"], "next_states_found": [{"higher_by_eV": {"HSE06": 0.02}, "net_spin_μB": 4, "structure": "One Li lies 0.10 Å sideways from a site of Mo, with 6 Te at 2.74 (×4) and 2.77 (×2) Å."}, {"higher_by_eV": {"HSE06": 0.03}, "net_spin_μB": 0, "structure": "One Li lies 0.53 Å sideways from a site of Mo, with 6 Te at 2.61 (×2) and 2.85 (×4) Å and 2 Mo at 3.21 Å. Of the host's atoms, these have drawn together: Te–Te from 3.51 to 3.14 Å (×2). Its moments are opposed (a broken-symmetry state), so this isn't a true gap between multiplets."}]}, {"charge": 0, "method": "HSE06", "net_spin_μB": 5, "structure": "One Li lies on a site of Mo, with 6 Te at 2.74 Å.", "largest_moments_μB": ["Mo 0.52", "Mo 0.51", "Mo 0.51", "Mo 0.51", "Mo 0.51", "Mo 0.51", "Te 0.32"], "Bader_charges_e": ["Li +0.85"], "one_electron_levels_in_the_gap_eV": {"HSE06": ["0.05 (×2): up, filled, 72% on Mo, 27% on Te", "1.14: up, empty, 75% on Mo, 25% on Te", "1.56 (×2): up, empty, 58% on Mo, 41% on Te", "0.83 (×2): down, empty, 82% on Te, 14% on Mo", "1.12 (×2): down, empty, 67% on Mo, 32% on Te", "1.23: down, empty, 68% on Mo, 30% on Te"], "r²SCAN+rVV10 with spin–orbit coupling": ["0.40 (×2): empty", "0.59: empty", "0.63: empty", "0.68: empty", "0.75: empty"]}, "nearest_atoms": ["Li 0.00 0.00 -0.01", "Te 1.83 -1.05 -1.75", "Te -0.01 2.12 1.74", "Te -1.84 -1.05 1.74", "Te 1.83 -1.05 1.75", "Te -1.84 -1.05 -1.75", "Te -0.01 2.12 -1.75", "Mo 3.64 -0.03 0.00", "Mo 1.84 -3.13 0.00", "Mo 1.79 3.18 0.00", "Mo -1.80 3.18 0.00", "Mo -1.86 -3.14 0.00", "Mo -3.65 -0.03 0.00"], "next_states_found": [{"higher_by_eV": {"HSE06": 0.05}, "net_spin_μB": 3, "structure": "One Li lies 0.61 Å sideways from a site of Mo, with 6 Te at 2.69 (×3), 2.70 and 2.88 (×2) Å and 2 Mo at 3.10 Å. Of the host's atoms, these have drawn together: Te–Te from 3.57 to 2.80 Å."}, {"higher_by_eV": {"HSE06": 0.08}, "net_spin_μB": 3, "structure": "One Li lies 0.46 Å sideways from a site of Mo, with 6 Te at 2.62 (×2) and 2.82 (×4) Å and 2 Mo at 3.25 Å."}]}, {"charge": -1, "method": "HSE06", "net_spin_μB": 4, "structure": "One Li lies 0.29 Å sideways from a site of Mo, with 6 Te at 2.74 (×4) and 2.87 (×2) Å and 2 Mo at 3.34 Å.", "largest_moments_μB": ["Mo 0.66", "Mo 0.66", "Mo 0.47", "Mo 0.46", "Mo 0.45", "Mo 0.45", "Te 0.36"], "Bader_charges_e": ["Li +0.86"], "one_electron_levels_in_the_gap_eV": {"HSE06": ["0.10: up, filled, 68% on Mo, 31% on Te", "0.17: up, filled, 66% on Mo, 32% on Te", "0.23 (×2): up, filled, 80% on Te, 16% on Mo", "1.14: up, empty, 74% on Mo, 26% on Te", "0.41: down, filled, 80% on Te, 16% on Mo", "1.07: down, empty, 84% on Te, 13% on Mo", "1.17: down, empty, 65% on Mo, 33% on Te", "1.25: down, empty, 67% on Mo, 31% on Te", "1.32: down, empty, 68% on Mo, 29% on Te"], "r²SCAN+rVV10 with spin–orbit coupling": ["0.04: filled", "0.12 (×3): filled", "0.27: filled", "0.59: empty", "0.69: empty", "0.72: empty", "0.78 (×2): empty"]}, "charge_correction_eV": 0.67, "nearest_atoms": ["Li 0.00 0.00 0.00", "Te 2.02 -1.16 1.68", "Te 2.02 -1.16 -1.68", "Te 0.30 2.03 -1.82", "Te -1.61 -1.27 -1.82", "Te 0.30 2.02 1.82", "Te -1.61 -1.27 1.82", "Mo -3.33 -0.20 0.00", "Mo -1.49 2.99 0.00", "Mo -1.63 -3.29 0.00", "Mo 2.12 -3.30 0.00", "Mo 2.03 3.06 0.00", "Mo 3.93 -0.18 0.00", "Te -3.21 1.86 -1.76", "Te -3.21 1.86 1.76"], "next_states_found": [{"higher_by_eV": {"HSE06": 0.03}, "net_spin_μB": 2, "structure": "One Li lies 0.26 Å sideways from a site of Mo, with 6 Te at 2.71 (×2) and 2.82 (×4) Å."}, {"higher_by_eV": {"HSE06": 0.05}, "net_spin_μB": 2, "structure": "One Li lies 0.30 Å sideways from a site of Mo, with 6 Te at 2.74 (×4) and 2.87 (×2) Å and 2 Mo at 3.33 Å. Its moments are opposed (a broken-symmetry state), so this isn't a true gap between multiplets."}]}, {"charge": -2, "method": "HSE06", "net_spin_μB": 1, "structure": "One Li lies 0.28 Å sideways from a site of Mo, with 6 Te at 2.69 (×2), 2.81 (×2) and 2.84 (×2) Å and 1 Mo at 3.36 Å.", "largest_moments_μB": ["Mo 0.84", "Mo 0.82", "Mo 0.70", "Mo 0.70", "Mo -0.63", "Mo -0.28", "Te -0.28"], "Bader_charges_e": ["Li +0.86"], "one_electron_levels_in_the_gap_eV": {"HSE06": ["0.10: up, filled, 68% on Mo, 31% on Te", "0.13: up, filled, 71% on Mo, 28% on Te", "0.21: up, filled, 64% on Mo, 34% on Te", "0.35: up, filled, 81% on Te, 15% on Mo", "1.13: up, empty, 83% on Te, 14% on Mo", "1.50: up, empty, 57% on Mo, 41% on Te", "0.31: down, filled, 79% on Te, 17% on Mo, 5% on Li", "0.35 (×2): down, filled, 58% on Te, 40% on Mo", "1.14: down, empty, 58% on Mo, 39% on Te", "1.49: down, empty, 67% on Mo, 32% on Te"], "r²SCAN+rVV10 with spin–orbit coupling": ["0.09: filled", "0.19 (×2): filled", "0.22 (×2): filled", "0.26: filled", "0.32: filled", "0.68: empty", "0.73: empty", "0.92: empty"]}, "charge_correction_eV": 2.65, "nearest_atoms": ["Li 0.00 0.00 0.00", "Te -0.27 2.24 1.73", "Te -0.27 2.24 -1.73", "Te 1.74 -0.90 1.83", "Te 1.74 -0.90 -1.83", "Te -2.05 -0.77 1.76", "Te -2.05 -0.77 -1.76", "Mo 1.71 -2.89 0.00", "Mo 3.48 0.11 0.00", "Mo -2.05 -2.86 0.00", "Mo 1.55 3.34 0.00", "Mo -1.96 3.49 0.00", "Mo -3.94 0.09 0.00", "Te -0.18 -3.79 1.75", "Te -0.18 -3.79 -1.75"], "next_states_found": [{"higher_by_eV": {"HSE06": 0.03}, "net_spin_μB": 3, "structure": "One Li lies 0.35 Å sideways from a site of Mo, with 6 Te at 2.72 (×2), 2.74 (×2) and 2.88 (×2) Å and 2 Mo at 3.30 Å. Its moments are opposed (a broken-symmetry state), so this isn't a true gap between multiplets."}, {"higher_by_eV": {"HSE06": 0.05}, "net_spin_μB": 1, "structure": "One Li lies 0.42 Å sideways from a site of Mo, with 6 Te at 2.71 (×4) and 2.92 (×2) Å and 2 Mo at 3.25 and 3.27 Å. Its moments are opposed (a broken-symmetry state), so this isn't a true gap between multiplets."}]}], "lowest_neutral_shapes_of_the_search": [{"method": "r²SCAN+rVV10, roughly, in the small cell", "above_the_lowest_eV": 0.0, "net_spin_μB": 3, "structure": "One Li lies 0.40 Å sideways from a site of Mo, with 6 Te at 2.63 (×2) and 2.83 (×4) Å and 2 Mo at 3.29 and 3.31 Å."}, {"method": "r²SCAN+rVV10, roughly, in the small cell", "above_the_lowest_eV": 0.06, "net_spin_μB": 5, "structure": "One Li lies 0.05 Å sideways from a site of Mo, with 6 Te at 2.75 (×4) and 2.77 (×2) Å."}, {"method": "r²SCAN+rVV10, roughly, in the small cell", "above_the_lowest_eV": 0.42, "net_spin_μB": 1, "structure": "One Li lies 0.62 Å sideways from a site of Mo, with 6 Te at 2.66 (×4), 2.94 and 2.97 Å and 2 Mo at 3.12 Å. Of the host's atoms, these have drawn together: Te–Te from 3.59 to 2.86 Å."}], "run_times": ["r²SCAN+rVV10 single point in our DFT code (36 atoms): 14 s on 4 vCPUs (AMD EPYC).", "r²SCAN+rVV10 rough relaxations of the search, up to eight in turn, in our DFT code, 27 runs (36 atoms): 69 to 1,998 s each on 4 vCPUs (AMD EPYC 9755).", "relaxations with a learned potential, and not DFT (36 atoms): 5 s on one shared H100.", "r²SCAN+rVV10 single point in our DFT code, 6 runs (108 atoms): 43 to 303 s each on 16 vCPUs (AMD EPYC, AMD EPYC 9755, Intel Xeon 6975P-C).", "r²SCAN+rVV10 relaxation in our DFT code, 20 runs (108 atoms): 249 to 1,311 s each on 16 vCPUs (AMD EPYC 9755, Intel Xeon 6975P-C).", "HSE06 single point in our DFT code (108 atoms): 14 s on one H100.", "HSE06 relaxation in our DFT code, 24 runs (108 atoms): 18 to 47 s each on one H100.", "HSE06 search for a lower electronic state in our DFT code, 8 runs (108 atoms): 52 to 72 s each on one H100.", "r²SCAN+rVV10 search for a lower electronic state in our DFT code, 9 runs (108 atoms): 507 to 5,185 s each on 16 vCPUs (AMD EPYC 9755, Intel Xeon 6975P-C).", "screened hybrid single point in our DFT code (108 atoms): 31 s on one H200.", "screened hybrid single point with a search for a lower electronic state in our DFT code, 4 runs (108 atoms): 145 to 189 s each on one H100.", "rev-vdW-DF2 single point in our DFT code (108 atoms): 26 s on 16 vCPUs (AMD EPYC).", "rev-vdW-DF2 relaxation with a search for a lower electronic state in our DFT code, 4 runs (108 atoms): 277 to 711 s each on 16 vCPUs (AMD EPYC 9755, Intel Xeon 6975P-C).", "r²SCAN+rVV10 spin–orbit single point in our DFT code (108 atoms): 15 s on one H200.", "r²SCAN+rVV10 spin–orbit single point with a search for a lower electronic state in our DFT code, 4 runs (108 atoms): 61 to 78 s each on one H100."]}